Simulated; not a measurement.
{"formula": "Ca2IrAu3Ga4", "space_group": "P-4m2", "property": "Bader charges", "method": {"name": "r²SCAN, with Bader's analysis of the density", "program": "our DFT code", "known_error": "In our tests on over 100 crystals, our DFT code's and VASP's mean charges of an element differed by 0.01 e in the median, and by about 0.3 e at most, in perchlorates, where our DFT code's match a calculation with all the electrons."}, "notes": ["Sites are numbered by element in the order of the structure's list, and are given only where an element's atoms differ by 0.05 e or more.", "A Bader charge is not an oxidation state: in a salt it's usually smaller, and in an alloy it also counts how the atoms share the space.", "Our own script averages the atoms' charges, and gives any maximum of the density on a bond between two like atoms of a non-metal or metalloid to those atoms.", "Electrons between the atoms, as in an electride, count as an atom's unless the density has a maximum there.", "The values leave out spin–orbit coupling."], "structure": {"cell": {"a": 4.153, "c": 11.213}, "sites": [["Ca", "2g", 0, 0.5, 0.2463], ["Ir", "1a", 0, 0, 0], ["Au", "1b", 0.5, 0.5, 0], ["Au", "2g", 0, 0.5, 0.6445], ["Ga", "1c", 0.5, 0.5, 0.5], ["Ga", "1d", 0, 0, 0.5], ["Ga", "2g", 0, 0.5, 0.8702]], "relaxed_in": "r²SCAN", "starting_structure": "a calculated one from the Alexandria database"}, "values": {"mean_charges_e": {"Ca": 1.45, "Ir": -0.92, "Au": -1.15, "Ga": 0.36}, "charges_of_unlike_sites_e": {"Au1": -0.78, "Au2": -1.33}, "mean_basin_volumes_Å3": {"Ca": 13.8, "Ir": 23.7, "Au": 26.1, "Ga": 15.9}}, "ground_state": {"method": "r²SCAN", "program": "our DFT code", "energy_above_hull_meV_per_atom": 40, "magnetic_order": "none"}, "run_times": {"this_property": ["Our DFT code, r²SCAN single point with Bader charges (10 atoms, 432 k-points): 57 s on 4 vCPUs (Intel Xeon)."]}}